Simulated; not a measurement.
{"formula": "BiScO3", "space_group": "C2/c", "property": "electric field gradients and quadrupole couplings", "method": {"name": "r²SCAN", "program": "dft", "known_error": "In our tests on 74 crystals, 83 quadrupole couplings of various elements lay typically 10% from the measured ones, and within 25% four times in five, though small ones can be far off."}, "notes": ["The gradients are for atoms at rest. Vzz is the tensor's principal value of largest size. A coupling is the size of eQVzz/h, for the isotope's tabulated quadrupole moment Q (Stone, IAEA, INDC(NDS)-0833, 2021, and for Bi arXiv:2503.19488). A site's number counts its element's sites in the structure's order. The gradients are calculated with harder PAW data than usual, which can change the gradients at elements other than Bi by about a tenth.", "Spin–orbit coupling is left out, which can move the gradients at and beside Bi. In our tests it moved some heavy elements' by next to nothing, and Bi's in Bi₂Se₃ by over half.", "The remaining notes are on the crystal's structure and ground state.", "With spin–orbit coupling a gap in r²SCAN is usually too narrow, so it needn't be nearer the real one than the gap without."], "structure": {"cell": {"a": 9.889, "b": 5.833, "c": 10.063, "beta": 108.47}, "sites": [["Bi", "8f", 0.1354, 0.1826, 0.6337], ["Sc", "4c", 0.25, 0.25, 0], ["Sc", "4e", 0, 0.2479, 0.25], ["O", "8f", 0.0809, 0.182, 0.082], ["O", "8f", 0.1474, 0.0317, 0.8344], ["O", "8f", 0.1602, 0.4642, 0.3673]], "relaxed_in": "r²SCAN", "starting_structure": "a calculated one from the Materials Project"}, "values": {"sites": {"Bi": {"Vzz_1e21_V_per_m2": -45.5, "asymmetry": 0.34, "Vzz_axis": "at 52° to its shortest bond (to O)", "isotope": "209Bi", "quadrupole_coupling_size_MHz": 464, "highest_NQR_line_MHz": 76.6}, "Sc1": {"Vzz_1e21_V_per_m2": 3.51, "asymmetry": 0.38, "isotope": "45Sc", "quadrupole_coupling_size_MHz": 18.7, "highest_NQR_line_MHz": 3.94}, "Sc2": {"Vzz_1e21_V_per_m2": -2.07, "asymmetry": 0.47, "isotope": "45Sc", "quadrupole_coupling_size_MHz": 11.0, "highest_NQR_line_MHz": 2.3}, "O1": {"Vzz_1e21_V_per_m2": 4.6, "asymmetry": 0.1, "isotope": "17O", "quadrupole_coupling_size_MHz": 2.85, "highest_NQR_line_MHz": 0.853}, "O2": {"Vzz_1e21_V_per_m2": 4.61, "asymmetry": 0.28, "isotope": "17O", "quadrupole_coupling_size_MHz": 2.85, "highest_NQR_line_MHz": 0.843}, "O3": {"Vzz_1e21_V_per_m2": 5.34, "asymmetry": 0.32, "isotope": "17O", "quadrupole_coupling_size_MHz": 3.31, "highest_NQR_line_MHz": 0.973}}}, "ground_state": {"method": "r²SCAN", "program": "dft", "energy_above_hull_meV_per_atom": 25, "magnetic_order": "none"}, "notes_on_the_results": {"notes": ["By Löwdin's projections, Bi's p orbital along the axis of Vzz holds 0.65 electrons, and the two across it 0.52 each on average. These counts move charge from anions to cations, so they compare only between sites with like neighbours, and to about 0.03 electron. So small an imbalance says little about the gradient.", "The remaining notes are on the crystal's structure and ground state.", "The crystal's relaxation began in space group Cc with 20 atoms in the primitive cell, and ended within 0.03 Å of the higher symmetry of space group C2/c.", "Without spin–orbit coupling, a wide gap in r²SCAN of an oxide of Bi is typically within about 10% of the measured edge of absorption."]}, "run_times": {"this_property": ["r²SCAN single point with electric field gradients (20 atoms, 192 k-points, 800 eV cutoff): 54 s on 16 vCPUs (AMD EPYC).", "r²SCAN single point (20 atoms, 192 k-points): 12 s on 16 vCPUs (AMD EPYC).", "Together these used 18 vCPU-minutes."]}}